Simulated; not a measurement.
{"material": "amorphous SiO₂/largely crystalline HfO₂ with an oxide layer of 75% Ga and 25% Mo", "family": "dipole layers between amorphous silica and largely crystalline hafnia", "design": {"dopant": "Mo", "codopant": "Ga", "share": 75}, "added_cations_1e14_per_cm2": {"Ga": 5.44, "Mo": 1.81}, "method": "Learned potentials made this structure. NEP89 quenched the two films, and PET-MAD relaxed them, and then, with every mass set to 25 u, melted the middle of the stack at 5000 K, held it at 3200 K for 4.5 ps, cooled it to 1400 K in 9 ps and then to 100 K, and relaxed it. r²SCAN at 500 eV (PAW, Γ point, dipole correction) then relaxed it for up to 12 steps, towards 0.12 eV/Å. Atoms tagged 0 stayed where the potentials put them, and those tagged 2 moved as one body. The undoped stacks' and crystalline oxides' values were calculated beforehand in the DFT code, with the same PAW files. A threshold shift is the vacuum step of a blank, which is the same stack with a layer of HfO₂, less this stack's.", "check_against_measurements": "This method missed its check: for six elements, differences between mean shifts were 0.32 V off, where 0.25 was allowed and predicting no change gives 0.44. That supports a large change's direction, and not its size. The other quantities are unchecked. No measured shift was compared for Ga. No measured shift was compared for Mo.", "limits": "There is no silicon channel, gate metal or fixed charge, and the layer was put at the interface by hand. The potentials have no explicit long-range electrostatics. PET-MAD's energies favour large dipoles more than r²SCAN's do, so it probably exaggerates differences between layers. The slab's free faces can set its gap. The melt's height is fixed by an assumed volume for each oxide, which the added thickness mostly repeats.", "note": "This is one small glass. Its step scatters from glass to glass by 0.6 to 1.2 V, depending on the layer, so only the mean of many is a prediction. A state's shares are as the DFT code divides it among the atoms, and another division would give other shares.", "zero_of_the_shifts": "The blank only adds HfO₂ to HfO₂, which should shift nothing, yet its vacuum step lies 0.26 ± 0.05 V from that of the stack with no layer, for an unknown cause. So the zero of these shifts is unsure by about that much, and those from the blank were mostly more negative than the measured ones.", "threshold_shift_of_all_cells_V": {"mean": 0.204, "standard_error": 0.068, "cells": 126, "mean_from_the_stack_with_no_layer": 0.467}, "r2SCAN": {"vacuum_step_hafnia_less_silica_eV": -2.777, "slab_gap_eV": 0.915, "highest_filled_state_shares": {"O": 0.95, "Si": 0.04, "Hf": 0.0, "Ga": 0.01, "Mo": 0.0}, "lowest_empty_state_shares": {"O": 0.35, "Si": 0.0, "Hf": 0.04, "Ga": 0.01, "Mo": 0.6}, "threshold_shift_V": 1.861, "largest_force_left_eV_per_angstrom": 0.085, "dopants": {"Ga": {"effective_coordination_number": 4.01, "oxygen_bond_angstrom": 1.857, "share_of_its_oxygens_on_Si": 0.43, "share_of_its_oxygens_on_Hf": 0.39}, "Mo": {"effective_coordination_number": 4.33, "oxygen_bond_angstrom": 1.81, "share_of_its_oxygens_on_Si": 0.33, "share_of_its_oxygens_on_Hf": 0.44}}, "Si_O_Si_bridges": 40, "oxygens_on_one_Si": 16, "O_O_bonds": 0}, "structure_from_the_learned_potentials": {"cell_angstrom": [10.5, 10.5, 30.0], "elements": "O O O O O O O O O O Si O O Si O Si O Si Si Si O O Si O Si Si O O O O O O O O O Si Si Si Si O O O O Si Si Si Si O O O O O O Si O Si Si Si O Si Si O O O Si O O O O O O O O O Hf O O Hf O O O O Hf Hf O Hf Hf O O O O O O O Hf Hf Hf O O O Hf O O O O Hf O O O O O Hf Hf O O O O Hf O O O Hf Hf O O Hf Hf O O O Hf O Hf O O Hf Hf O Hf O Hf O O O O O O O Ga Mo Mo O O O Ga O O Ga Ga O O O O Ga O O Ga", "tags": "11111101011001100110110011000111111010000000110010101101010001010100000021221212222211112112111112211221111222121222221121212211222221111121221111111111111111111111111", "positions_angstrom": [[3.495, 3.269, 10.852], [6.31, 6.137, 13.503], [3.077, 2.684, 20.213], [1.582, 0.105, 10.408], [9.568, 5.793, 11.55], [2.131, 1.68, 17.155], [4.453, 9.65, 7.148], [8.102, 5.253, 19.119], [8.537, 1.467, 6.7], [7.777, 7.21, 10.604], [2.366, 4.121, 10.184], [7.376, 3.233, 5.387], [0.946, 4.693, 7.389], [0.664, 2.867, 13.815], [5.757, 0.182, 11.01], [6.876, 3.673, 9.31], [5.668, 2.308, 6.912], [5.128, 9.749, 12.144], [2.425, 10.372, 11.811], [7.638, 4.477, 6.428], [7.563, 4.637, 10.373], [6.974, 2.111, 9.771], [7.037, 1.801, 6.172], [3.736, 7.984, 9.207], [0.608, 2.038, 16.82], [0.024, 10.309, 9.908], [4.227, 7.091, 6.801], [0.634, 2.072, 6.98], [2.06, 8.692, 7.282], [9.666, 10.26, 11.291], [0.165, 1.669, 12.838], [3.098, 5.415, 9.398], [9.348, 10.155, 13.931], [1.381, 4.766, 11.271], [1.034, 6.582, 13.154], [10.15, 5.696, 7.412], [10.34, 0.094, 12.738], [1.544, 3.213, 7.718], [5.978, 0.838, 9.559], [6.539, 0.26, 5.795], [0.088, 8.867, 9.114], [5.784, 6.479, 8.777], [7.687, 3.846, 7.926], [4.573, 2.698, 8.038], [4.878, 5.571, 12.795], [4.34, 6.474, 9.687], [0.469, 8.68, 7.532], [9.09, 5.178, 6.287], [4.734, 6.238, 11.28], [5.279, 3.87, 8.952], [3.624, 9.243, 11.796], [10.352, 9.984, 6.756], [3.267, 1.079, 12.426], [8.767, 8.786, 14.543], [9.738, 0.863, 8.887], [0.351, 5.344, 12.368], [5.798, 6.813, 7.17], [8.623, 5.885, 10.264], [4.536, 1.378, 8.994], [9.944, 0.983, 7.286], [3.575, 8.362, 7.618], [5.209, 0.011, 13.757], [6.461, 5.6, 6.341], [0.245, 2.4, 15.318], [6.073, 9.755, 7.011], [6.28, 10.38, 16.858], [9.519, 5.755, 8.906], [6.605, 8.215, 6.859], [3.15, 3.108, 7.377], [6.627, 10.364, 8.427], [1.504, 2.949, 9.306], [10.481, 7.232, 7.015], [4.585, 1.307, 22.796], [10.0, 7.941, 20.529], [1.083, 8.028, 24.186], [1.08, 9.282, 22.602], [7.952, 10.235, 18.823], [6.332, 5.444, 23.085], [6.751, 7.022, 16.947], [1.085, 6.557, 22.798], [6.331, 4.069, 24.555], [8.079, 9.284, 22.603], [9.832, 5.445, 23.085], [4.584, 2.776, 24.187], [8.209, 7.721, 18.852], [1.098, 3.563, 20.638], [9.55, 1.237, 19.339], [9.626, 2.758, 20.728], [8.082, 6.56, 22.795], [6.319, 7.892, 20.536], [4.594, 7.748, 18.601], [1.086, 4.031, 22.605], [5.082, 4.944, 18.774], [6.405, 10.46, 20.896], [3.242, 8.49, 17.347], [1.324, 8.963, 20.524], [2.881, 1.121, 18.928], [2.834, 1.629, 24.613], [2.832, 4.07, 24.564], [2.797, 10.447, 20.932], [7.855, 3.767, 20.462], [9.828, 1.63, 24.613], [2.834, 6.88, 24.613], [0.521, 6.268, 18.357], [10.32, 4.164, 13.354], [6.382, 6.491, 19.015], [10.046, 1.01, 17.424], [6.332, 9.32, 24.561], [8.083, 1.312, 22.787], [4.583, 6.559, 22.794], [4.55, 10.362, 19.015], [9.83, 0.194, 23.086], [4.487, 4.085, 20.528], [6.331, 6.878, 24.612], [9.832, 6.88, 24.611], [4.589, 9.283, 22.6], [4.58, 4.032, 22.604], [2.832, 0.194, 23.085], [2.856, 7.838, 20.719], [0.369, 3.568, 17.674], [1.082, 1.307, 22.802], [4.522, 8.947, 20.487], [4.584, 8.028, 24.185], [1.006, 1.694, 19.62], [2.833, 9.321, 24.554], [8.082, 2.778, 24.182], [6.214, 1.156, 19.155], [4.728, 2.242, 18.108], [8.083, 4.036, 22.599], [6.337, 1.627, 24.61], [8.082, 8.029, 24.186], [9.831, 4.072, 24.557], [6.335, 0.192, 23.085], [2.696, 5.007, 20.958], [4.848, 8.033, 15.594], [7.794, 8.802, 17.158], [8.114, 9.032, 20.51], [9.733, 10.407, 20.877], [1.082, 2.78, 24.19], [3.754, 10.128, 16.182], [2.833, 5.442, 23.09], [9.828, 9.321, 24.558], [10.108, 5.155, 20.887], [6.043, 2.662, 20.542], [4.918, 3.99, 12.937], [7.189, 9.031, 15.06], [6.296, 5.239, 20.972], [6.084, 8.572, 12.512], [4.678, 3.889, 17.277], [1.211, 5.12, 17.155], [5.344, 9.764, 15.39], [1.272, 9.823, 12.848], [2.863, 4.567, 17.369], [3.864, 6.216, 13.929], [2.179, 6.486, 14.497], [9.381, 8.551, 16.053], [0.796, 5.294, 15.499], [7.378, 7.344, 12.361], [3.519, 2.867, 12.597], [1.969, 9.472, 18.575], [2.215, 3.261, 13.814], [7.882, 2.349, 18.911], [2.305, 7.138, 16.266], [9.59, 6.38, 19.587], [8.749, 7.573, 13.541], [5.466, 4.618, 15.893], [5.818, 6.299, 15.368]]}, "structure_after_r2SCAN": {"cell_angstrom": [10.5, 10.5, 30.0], "elements": "O O O O O O O O O O Si O O Si O Si O Si Si Si O O Si O Si Si O O O O O O O O O Si Si Si Si O O O O Si Si Si Si O O O O O O Si O Si Si Si O Si Si O O O Si O O O O O O O O O Hf O O Hf O O O O Hf Hf O Hf Hf O O O O O O O Hf Hf Hf O O O Hf O O O O Hf O O O O O Hf Hf O O O O Hf O O O Hf Hf O O Hf Hf O O O Hf O Hf O O Hf Hf O Hf O Hf O O O O O O O Ga Mo Mo O O O Ga O O Ga Ga O O O O Ga O O Ga", "tags": "11111101011001100110110011000111111010000000110010101101010001010100000021221212222211112112111112211221111222121222221121212211222221111121221111111111111111111111111", "positions_angstrom": [[3.489, 3.387, 10.835], [6.388, 6.131, 13.39], [3.065, 2.607, 20.004], [1.574, 0.121, 10.382], [9.526, 5.948, 11.518], [2.108, 1.722, 16.982], [4.453, 9.65, 7.148], [8.095, 5.194, 18.925], [8.537, 1.467, 6.7], [7.718, 7.268, 10.502], [2.339, 4.173, 10.129], [7.376, 3.233, 5.387], [0.946, 4.693, 7.389], [0.656, 2.993, 13.703], [5.776, 0.154, 10.997], [6.876, 3.673, 9.31], [5.668, 2.308, 6.912], [5.089, 9.776, 12.133], [2.413, 10.414, 11.781], [7.638, 4.477, 6.428], [7.555, 4.663, 10.368], [6.968, 2.116, 9.793], [7.037, 1.801, 6.172], [3.736, 7.984, 9.207], [0.59, 2.142, 16.69], [0.02, 10.311, 9.889], [4.227, 7.091, 6.801], [0.634, 2.072, 6.98], [2.06, 8.692, 7.282], [9.664, 10.294, 11.275], [0.167, 1.802, 12.717], [3.082, 5.439, 9.329], [9.336, 10.34, 13.896], [1.302, 4.837, 11.149], [1.103, 6.644, 13.05], [10.15, 5.696, 7.412], [10.335, 0.226, 12.688], [1.544, 3.213, 7.718], [5.978, 0.838, 9.559], [6.539, 0.26, 5.795], [0.088, 8.867, 9.114], [5.784, 6.479, 8.777], [7.687, 3.846, 7.926], [4.573, 2.698, 8.038], [4.962, 5.531, 12.702], [4.332, 6.472, 9.643], [0.469, 8.68, 7.532], [9.09, 5.178, 6.287], [4.735, 6.222, 11.232], [5.279, 3.87, 8.952], [3.585, 9.262, 11.805], [10.352, 9.984, 6.756], [3.296, 1.12, 12.341], [8.774, 8.931, 14.42], [9.738, 0.863, 8.887], [0.332, 5.454, 12.264], [5.798, 6.813, 7.17], [8.583, 5.935, 10.22], [4.536, 1.378, 8.994], [9.944, 0.983, 7.286], [3.575, 8.362, 7.618], [5.195, 0.11, 13.698], [6.461, 5.6, 6.341], [0.221, 2.546, 15.205], [6.073, 9.755, 7.011], [6.282, 10.382, 16.81], [9.519, 5.755, 8.906], [6.605, 8.215, 6.859], [3.15, 3.108, 7.377], [6.627, 10.364, 8.427], [1.504, 2.949, 9.306], [10.481, 7.232, 7.015], [4.563, 1.195, 22.602], [9.974, 7.855, 20.389], [1.061, 7.916, 23.992], [1.058, 9.17, 22.408], [7.99, 10.177, 18.664], [6.31, 5.332, 22.891], [6.739, 7.025, 16.77], [1.063, 6.445, 22.604], [6.309, 3.957, 24.362], [8.057, 9.172, 22.409], [9.81, 5.334, 22.891], [4.563, 2.665, 23.993], [8.222, 7.661, 18.668], [1.085, 3.489, 20.423], [9.536, 1.18, 19.17], [9.611, 2.688, 20.541], [8.06, 6.448, 22.601], [6.309, 7.817, 20.326], [4.558, 7.683, 18.429], [1.064, 3.919, 22.412], [5.133, 4.858, 18.603], [6.394, 10.371, 20.704], [3.264, 8.474, 17.167], [1.306, 8.875, 20.326], [2.855, 1.06, 18.712], [2.812, 1.517, 24.419], [2.81, 3.958, 24.37], [2.77, 10.346, 20.757], [7.832, 3.696, 20.255], [9.806, 1.518, 24.419], [2.813, 6.769, 24.419], [0.557, 6.332, 18.22], [10.308, 4.29, 13.267], [6.377, 6.439, 18.797], [10.022, 1.095, 17.248], [6.31, 9.209, 24.367], [8.061, 1.2, 22.593], [4.561, 6.447, 22.6], [4.52, 10.3, 18.865], [9.808, 0.082, 22.892], [4.483, 3.991, 20.334], [6.309, 6.766, 24.418], [9.811, 6.768, 24.417], [4.567, 9.171, 22.406], [4.558, 3.92, 22.41], [2.81, 0.083, 22.891], [2.83, 7.75, 20.532], [0.433, 3.632, 17.617], [1.06, 1.195, 22.608], [4.495, 8.864, 20.305], [4.562, 7.916, 23.991], [0.995, 1.606, 19.454], [2.811, 9.209, 24.36], [8.061, 2.666, 23.988], [6.203, 1.071, 18.942], [4.723, 2.172, 17.907], [8.061, 3.924, 22.406], [6.315, 1.515, 24.416], [8.06, 7.917, 23.992], [9.809, 3.96, 24.363], [6.313, 0.08, 22.891], [2.686, 4.915, 20.774], [4.828, 8.075, 15.482], [7.795, 8.808, 17.012], [8.11, 8.95, 20.332], [9.726, 10.326, 20.704], [1.061, 2.668, 23.996], [3.766, 10.194, 16.121], [2.812, 5.33, 22.896], [9.806, 9.21, 24.364], [10.091, 5.078, 20.688], [6.018, 2.577, 20.346], [5.002, 3.952, 12.882], [7.193, 9.142, 14.953], [6.286, 5.151, 20.798], [6.008, 8.573, 12.549], [4.7, 3.827, 17.097], [1.294, 5.19, 17.031], [5.337, 9.809, 15.297], [1.261, 9.957, 12.862], [2.925, 4.579, 17.252], [3.969, 6.167, 13.892], [2.247, 6.41, 14.367], [9.386, 8.619, 15.916], [0.864, 5.251, 15.373], [7.366, 7.427, 12.261], [3.552, 2.895, 12.539], [1.953, 9.424, 18.39], [2.218, 3.367, 13.707], [7.858, 2.286, 18.734], [2.331, 7.069, 16.15], [9.581, 6.318, 19.394], [8.766, 7.761, 13.376], [5.542, 4.606, 15.779], [5.787, 6.292, 15.212]]}, "run_times": ["melt and quench of 2 cells with the learned potential PET-MAD, 64 runs (167 atoms): 2,276 to 6,122 s each on 4 vCPUs (AMD EPYC, Intel Xeon).", "r²SCAN relaxation, 128 runs (167 atoms): 87 to 890 s each on 16 vCPUs (AMD EPYC, Intel Xeon).", "HSE06 single point, 4 runs (167 atoms): 673 to 1,024 s each on 16 vCPUs (AMD EPYC, Intel Xeon)."]}